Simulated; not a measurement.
{"formula": "MgZr4(PO4)6", "space_group": "Pc", "property": "effective masses", "method": {"name": "r²SCAN without spin–orbit coupling or phonons, as the bare bands' conductivity masses, averaged over each edge's carriers at 300 K", "program": "The DFT code and BoltzTraP2 26.3.1"}, "notes": ["A carrier's mass is the harmonic mean over directions.", "The distance to the next band is the least at one k-point, among the states within 0.1 eV of the edge.", "A density-of-states mass gives the effective density of states at 300 K, and can lie under the conductivity mass where a band isn't parabolic.", "Values are capped at 50 mₑ. A heavier mass is only rough, and the interpolation's noise can make it far too light.", "Coordinates of k are in the reciprocal axes of the conventional cell.", "The remaining notes are on the crystal's structure and ground state.", "The gap in r²SCAN is typically 20 to 30% too narrow, by our tests."], "caution": "Some of these results are doubtful; see the notes after them.", "values": {"electron_mass_mₑ": "over 50", "electron_masses_by_direction_mₑ": {"at 8° from the normal to the ab plane": "over 50", "at 8° from a": "over 50", "along b": "over 50"}, "electron_density_of_states_mass_mₑ": 19, "effective_density_of_conduction_states_at_300_K_per_cm3": 2.1e+21, "conduction_bottom_at": "zone-boundary point k = (0, 0.5, 0)", "distance_to_the_next_conduction_band_eV": 0.0, "hole_mass_mₑ": 27, "hole_masses_by_direction_mₑ": {"along b": 24, "at 11° from a": 26, "at 11° from the normal to the ab plane": 32}, "hole_density_of_states_mass_mₑ": 18, "effective_density_of_valence_states_at_300_K_per_cm3": 1.9e+21, "valence_top_at": "zone-boundary point k = (0.5, 0.5, 0)", "distance_to_the_next_valence_band_eV": 0.0}, "structure": {"cell": {"a": 8.902, "b": 8.947, "c": 15.266, "beta": 125.21}, "sites": [["Mg", "2a", 0.0104, 0.0426, 0.0139], ["Zr", "2a", 0.109, 0.3052, 0.5655], ["Zr", "2a", 0.3315, 0.2669, 0.3006], ["Zr", "2a", 0.5934, 0.2217, 0.0628], ["Zr", "2a", 0.8222, 0.2259, 0.7857], ["P", "2a", 0.2154, 0.3708, 0.8239], ["P", "2a", 0.4254, -0.0022, 0.1723], ["P", "2a", 0.5047, 0.4986, 0.1887], ["P", "2a", 0.721, 0.1304, 0.5321], ["P", "2a", 0.9345, 0.3348, 0.0398], ["P", "2a", 0.9946, 0.139, 0.3292], ["O", "2a", 0.0242, 0.2538, 0.4125], ["O", "2a", 0.0624, 0.3313, 0.8377], ["O", "2a", 0.0987, 0.2429, 0.1307], ["O", "2a", 0.1573, 0.3197, 0.7123], ["O", "2a", 0.1628, 0.1388, 0.3253], ["O", "2a", 0.2345, 0.082, 0.6071], ["O", "2a", 0.242, 0.4589, 0.3319], ["O", "2a", 0.355, 0.3858, 0.6159], ["O", "2a", 0.3905, 0.2882, 0.9092], ["O", "2a", 0.4301, 0.0979, 0.2545], ["O", "2a", 0.4336, 0.0866, 0.0897], ["O", "2a", 0.4545, 0.4167, 0.2558], ["O", "2a", 0.5203, 0.3923, 0.1169], ["O", "2a", 0.5648, 0.2338, 0.4517], ["O", "2a", 0.5799, 0.1156, 0.7299], ["O", "2a", 0.6634, 0.0333, 0.0118], ["O", "2a", 0.6888, 0.4201, 0.7604], ["O", "2a", 0.7811, 0.3493, 0.0543], ["O", "2a", 0.7868, 0.1789, 0.6452], ["O", "2a", 0.8188, 0.17, 0.2198], ["O", "2a", 0.8856, 0.1421, 0.5228], ["O", "2a", 0.8749, 0.2329, 0.942], ["O", "2a", 0.9899, 0.511, 0.5255], ["O", "2a", 0.9747, 0.017, 0.8688]], "relaxed_in": "r²SCAN", "starting_structure": "a calculated one from the Materials Project"}, "ground_state": {"method": "r²SCAN", "program": "dft", "energy_above_hull_meV_per_atom": 6, "magnetic_order": "none"}, "notes_on_the_results": {"notes": ["Electrons, whose edge lies at the zone-boundary point k = (0, 0.5, 0): 72 mₑ at 8° from the normal to the ab plane, 170 at 8° from a and 230 along b, with a harmonic mean of 120. Their density-of-states mass, with all bands and valleys, is 19.2 mₑ. At the edge's own wavevector, the next band lies 0.02 eV higher. Among the states within 0.1 eV of the edge, that vertical distance falls to zero.", "HSE06 puts the valence top at Γ, so the holes' masses may differ from these."], "on_the_method": {"known_error": "We have no test on bands as narrow as its electrons' and holes', whose masses depend strongly on the functional, and whose real carriers often hop as small polarons."}}, "run_times": {"this_property": ["r²SCAN single point with band energies, 5 runs (70 atoms, 12 k-points): from 43 s (bands at 20 k-points) to 8.0 min (bands at 320 k-points) on 16 vCPUs (AMD EPYC), summing to 21 min.", "BoltzTraP2, band interpolation and Boltzmann transport (70 atoms, 32 bands, 155 irreducible k-points): 5 s on 4 vCPUs (AMD EPYC).", "Together these used 5.5 vCPU-hours."]}}